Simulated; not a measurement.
{"formula": "Ge3N4", "space_group": "P31c", "property": "point defect", "of": {"defect": "N on Ge's site", "site": ["Ge", "6c", 0.0823, 0.5115, 0]}, "method": {"name": "r²SCAN supercell at one k-point, searched from several starting structures in PBEsol, corrected for its size, and set against HSE06's band edges", "program": "VASP 6.6.1, with our DFT code for the band edges and the permittivity, and pydefect 0.10.1 for the correction", "known_error": "This sort of defect wasn't checked systematically, but donors' levels deeper than 0.1 eV were 0.4 eV from measured ones on average, and anion vacancies' 0.6 eV; formation energies were 0.5 eV off for Schottky and Frenkel pairs, nearly all in halides, and a like calculation of neutral oxygen vacancies was 0.8 eV off."}, "notes": ["Charges from +1 to −1 were calculated, in a supercell of 84 atoms whose images lie 10.1 Å apart. There, at one mean-value k-point, away from Γ, VASP relaxed twelve defect structures with PBEsol, and then, with r²SCAN, the best at each charge that the defect held. A relaxation stops, often at its first step in the second functional, once it is predicted to gain under 4 meV more in the first or 8 meV in the second, and that gain is counted. One that runs out of steps may have up to 50 meV left. The size correction (after Kumagai and Oba) uses a static permittivity of 9.1 to 9.2 by axis. Of two sites it is on the one that is lowest at a charge of +1, by 0.17 eV in PBEsol. Its other charges were started only there, and on another site its levels may differ.", "The remaining notes are on the crystal's structure and ground state.", "The gap in r²SCAN is typically 20 to 30% too narrow, by our tests."], "caution": "Some of these results are doubtful; see the notes after them.", "structure": {"cell": {"a": 8.215, "c": 5.94}, "sites": [["Ge", "6c", 0.0823, 0.5115, 0], ["Ge", "6c", 0.0859, 0.8326, 0.2963], ["N", "2a", 0, 0, 0.2972], ["N", "2b", "1/3", "2/3", 0.9391], ["N", "6c", 0.0032, 0.6835, 0.0428], ["N", "6c", 0.0447, 0.3884, 0.2722]], "relaxed_in": "r²SCAN", "starting_structure": "a calculated one from the Materials Project"}, "values": {"host_band_gap_eV": 3.8, "stable_charges": [1, 0, -1], "further_charges_may_be_stable": true, "transition_levels": [{"charges": "+1/0", "above_valence_band_eV": 0.81, "below_conduction_band_eV": 2.99}, {"charges": "0/-1", "above_valence_band_eV": 2.47, "below_conduction_band_eV": 1.33}], "formation_energy_with_fermi_level_at_valence_band_top_eV": {"+1": 6.6, "0": 7.41, "-1": 9.88}, "formation_energy_with_fermi_level_in_mid_gap_eV": 7.41, "growth_for_these_energies": {"chemical_potentials_from_elements_at_0_K_eV": {"N": -0.29, "Ge": 0.0}, "in_equilibrium_with": ["elemental Ge"]}, "unpaired_electrons": {"+1": 0, "0": 1, "-1": 0}, "capture_of_a_carrier": {"charge_before": -1, "captures": "hole", "zero_phonon_line_eV": 2.47, "relaxation_energy_eV": 0.88, "mean_phonon_energy_meV": 47, "huang_rhys_factor": null, "classical_barrier_to_nonradiative_capture_eV": 0.72, "emission_peak_if_radiative_eV": 1.59, "emission_width_at_300_K_eV": 0.56}}, "ground_state": {"method": "r²SCAN", "program": "our DFT code", "energy_above_hull_meV_per_atom": 0, "magnetic_order": "none"}, "notes_on_the_results": {"notes": ["Aligned by the mean electrostatic potential, HSE06's valence-band top lies 0.63 eV below r²SCAN's, and its conduction-band bottom 0.32 eV above r²SCAN's, whose gap is 2.84 eV with the supercell's settings. Unless it is said below, a deep level stays put while those edges move, so its depth changes by that edge's shift.", "At a charge of +1, it has 4 N at 1.48 to 1.60 Å, where Ge had 4 N at 1.84 Å. At a charge of 0, with one unpaired electron and 50% of the atoms' spin on one N, it has 3 N at 1.40 to 1.43 Å, where Ge had 4 N at 1.84 Å (of which 1 N is now 2.47 Å away), and lies 0.6 Å off the site. At a charge of −1, it has 3 N at 1.38 to 1.45 Å, where Ge had 4 N at 1.84 Å (of which 1 N is now 2.54 Å away), and lies 0.6 Å off the site.", "By these energies the crystal can't form from N₂ at 1000 K and 1 bar (−1.03 eV for N), so the growth that needs the least of that gas is taken, whether or not it is the best.", "At a charge of −1 the defect can capture a hole from the valence-band top, which frees 2.47 eV. The atoms then move, by 9.1 amu^½ Å in mass-weighted distance, and give 0.88 eV to phonons, so the emission peaks at 1.59 eV. Of that relaxation, 0.18 eV is the correction for the cell's size, mostly for the ions' polarisation beyond it. The motion and its forces are only those within the cell. By the forces that set off that motion, the phonons' mean energy is 47 meV, and so the Huang–Rhys factor is 19. That makes the band 0.48 eV wide at half its height in the cold, and 0.56 eV at 300 K. The two states' parabolas cross 0.72 eV up, which is the classical barrier to capture without light. Any error in HSE06's gap passes into these energies. Stiff modes rule the phonons' mean energy, and far softer ones the atoms' motion, so that Huang–Rhys factor can't be trusted. The hole is taken from its band's edge, though by this method it first traps itself in this crystal, by perhaps 0.27 eV, which would lower the zero-phonon line by as much. In our tests in GaN, this method's emission peaks were 0.15 to 0.9 eV too low.", "A separate search, for the crystal's doping limits, found this defect lower, with a formation energy at the valence-band top of 5.36 eV at a charge of +2, 6.11 eV at +1, 12.74 eV at −2, 16.30 eV at −3, 19.86 eV at −4 and 24.37 eV at −5, though perhaps on another site. So a stable charge or a level may be missing or wrong here.", "Only the nearest neighbours are listed, so longer bonds may be left out. HSE06 often makes so wide a gap too narrow, by a few tenths of an eV or, in the widest, by over 2 eV, so levels may lie further from one edge or both than is given, and one just inside the true gap may be missed. The edges' error also passes into the formation energies of charged states, and of those with a shallow or localised carrier."]}, "run_times": {"this_property": ["Our DFT code, r²SCAN single point (28 atoms, 36 k-points): 20 s on 4 vCPUs (AMD EPYC).", "Our DFT code, HSE06 single point with band energies (28 atoms, 36 k-points, bands at 1 k-point): 1.8 min on 16 vCPUs (AMD EPYC).", "Our DFT code, r²SCAN single point with band energies (28 atoms, 80 k-points, bands at 4 k-points): 23 s on 4 vCPUs (AMD EPYC).", "Our DFT code, r²SCAN DFPT Γ-point phonons, permittivity and Born charges with their ground state (28 atoms, 80 k-points, further k-points of its own for the field's response): 2.8 min on 16 vCPUs (AMD EPYC).", "pydefect, finite-size charge corrections, 12 runs: 2 to 3 s each on 4 vCPUs (AMD EPYC), summing to 29 s.", "Its runs, timed or not, include those on the perfect crystal, and any on an element, but not those behind its hull of competing phases."]}}